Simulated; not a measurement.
{"material": "amorphous SiO₂/largely crystalline HfO₂ with an oxide layer of 50% Dy and 50% Sr", "family": "dipole layers between amorphous silica and largely crystalline hafnia", "design": {"dopant": "Dy", "codopant": "Sr", "share": 50}, "added_cations_1e14_per_cm2": {"Dy": 3.63, "Sr": 3.63}, "method": "Learned potentials made this structure. NEP89 quenched the two films, and PET-MAD relaxed them, and then, with every mass set to 25 u, melted the middle of the stack at 5000 K, held it at 3200 K for 4.5 ps, cooled it to 1400 K in 9 ps and then to 100 K, and relaxed it. r²SCAN in our DFT code at 500 eV (PAW, Γ point, dipole correction) then relaxed it for up to 12 steps, towards 0.12 eV/Å. Atoms tagged 0 stayed where the potentials put them, and those tagged 2 moved as one body. The undoped stacks' and crystalline oxides' values were calculated beforehand in our DFT code, with the same PAW files. A threshold shift is the vacuum step of a blank, which is the same stack with a layer of HfO₂, less this stack's. The learned potential is poor for open 4f shells, so it melted Y in place of Dy, and only the DFT relaxation tells the two apart. There Dy is trivalent, with its 4f electrons held in the core, so their levels are left out of the gap.", "check_against_measurements": "This method missed its check: for six elements, differences between mean shifts were 0.32 V off, where 0.25 was allowed and predicting no change gives 0.44. That supports a large change's direction, and not its size. The other quantities are unchecked. Measured with Dy alone, in other stacks: about −0.25 V from a 1 nm cap, of which an unknown share reached the interface (Van Elshocht et al., Journal of Vacuum Science and Technology B 27, 209, 2009). Measured with Sr alone, in other stacks: the most negative of five caps of unknown dose (Kirsch et al., Applied Physics Letters, 2008), whose shifts were 0.25 to 0.6 V in size (Sivasubramani et al., VLSI Symposium 2007).", "limits": "There is no silicon channel, gate metal or fixed charge, and the layer was put at the interface by hand. The potentials have no explicit long-range electrostatics. PET-MAD's energies favour large dipoles more than r²SCAN's do, so it probably exaggerates differences between layers. The slab's free faces can set its gap. The melt's height is fixed by an assumed volume for each oxide, which the added thickness mostly repeats.", "note": "This is one small glass. Its step scatters from glass to glass by 0.6 to 1.2 V, depending on the layer, so only the mean of many is a prediction. A state's shares are as our DFT code divides it among the atoms, and another division would give other shares.", "caution": "Some of these results are doubtful; see the notes after them.", "zero_of_the_shifts": "The blank only adds HfO₂ to HfO₂, which should shift nothing, yet its vacuum step lies 0.26 ± 0.05 V from that of the stack with no layer, for an unknown cause. So the zero of these shifts is unsure by about that much, and those from the blank were mostly more negative than the measured ones.", "threshold_shift_of_all_cells_V": {"mean": -0.905, "standard_error": 0.085, "cells": 127, "mean_from_the_stack_with_no_layer": -0.65}, "r2SCAN": {"vacuum_step_hafnia_less_silica_eV": 0.363, "slab_gap_eV": 3.853, "highest_filled_state_shares": {"O": 0.96, "Si": 0.0, "Hf": 0.03, "Dy": 0.0, "Sr": 0.0}, "lowest_empty_state_shares": {"O": 0.7, "Si": 0.23, "Hf": 0.01, "Dy": 0.02, "Sr": 0.04}, "threshold_shift_V": -0.91, "largest_force_left_eV_per_angstrom": 0.033, "dopants": {"Dy": {"effective_coordination_number": 5.33, "oxygen_bond_angstrom": 2.242, "share_of_its_oxygens_on_Si": 0.2, "share_of_its_oxygens_on_Hf": 0.8}, "Sr": {"effective_coordination_number": 4.65, "oxygen_bond_angstrom": 2.5, "share_of_its_oxygens_on_Si": 0.3, "share_of_its_oxygens_on_Hf": 0.75}}, "Si_O_Si_bridges": 45, "oxygens_on_one_Si": 6, "O_O_bonds": 0}, "structure_from_the_learned_potentials": {"cell_angstrom": [10.5, 10.5, 29.0], "elements": "O O Si Si O O O O O Si O O O Si Si Si O O Si O Si O O Si O Si O Si O O O O O O O Si Si O Si O Si Si Si O O O Si Si O Si O O O O Si O O Si O O O O O O Si O O O O O Si O Hf O O O O Hf Hf Hf O O O O O Hf O Hf O Hf O O O O Hf Hf O O Hf O O O Hf Hf Hf O O O O Hf O O Hf O O Hf Hf O O O O O O O O Hf O Hf O O O O Hf O O O Hf Hf O Hf O O Hf O O O O O Dy O Dy O O O O Sr Dy Dy O Sr Sr Sr", "tags": "010111000101001111101011001110110110000000100001010000011011101101010011221212221111212121112222121211121222112221121122122111121112122122211212111111111111111111", "positions_angstrom": [[4.548, 9.423, 6.31], [9.809, 3.422, 9.402], [1.286, 8.733, 8.92], [0.202, 2.114, 9.852], [4.032, 2.096, 13.251], [5.11, 4.266, 12.253], [8.358, 1.677, 8.481], [8.595, 7.397, 7.774], [8.01, 4.345, 7.586], [4.872, 7.118, 10.047], [7.079, 8.586, 5.821], [9.89, 0.852, 10.491], [4.397, 6.359, 8.697], [4.321, 5.8, 7.201], [4.88, 8.907, 11.628], [3.475, 0.568, 13.33], [9.184, 8.819, 10.16], [8.563, 6.387, 12.921], [8.892, 5.522, 11.622], [0.946, 1.65, 8.463], [9.358, 7.447, 9.236], [2.76, 8.645, 8.232], [5.888, 1.288, 9.705], [3.765, 3.316, 12.249], [8.089, 6.135, 5.595], [7.242, 4.876, 6.241], [6.103, 8.776, 12.613], [4.726, 2.437, 9.592], [3.692, 2.582, 10.804], [6.336, 0.711, 5.339], [6.046, 6.184, 10.659], [10.253, 9.658, 12.543], [6.229, 2.314, 7.378], [5.353, 8.686, 10.027], [10.47, 5.013, 11.776], [0.662, 1.818, 6.852], [0.393, 9.435, 6.245], [3.767, 2.085, 8.312], [6.037, 2.273, 5.78], [2.039, 2.406, 6.276], [8.977, 3.139, 8.05], [6.831, 1.205, 8.379], [10.21, 9.843, 10.916], [0.237, 0.528, 5.946], [6.647, 10.227, 7.758], [4.456, 2.57, 5.64], [3.451, 2.866, 6.895], [0.863, 10.074, 13.722], [1.895, 8.942, 5.803], [0.792, 3.668, 12.342], [9.952, 2.892, 6.767], [6.951, 3.549, 5.269], [3.434, 4.455, 7.177], [9.718, 8.455, 5.652], [8.378, 7.651, 6.187], [3.877, 7.47, 11.383], [1.053, 2.68, 11.077], [3.227, 8.516, 6.658], [0.355, 0.186, 15.134], [0.592, 8.549, 17.086], [1.775, 8.812, 14.107], [3.613, 6.975, 6.33], [7.68, 4.359, 11.537], [5.64, 3.809, 9.703], [6.135, 9.835, 6.26], [8.836, 6.244, 10.165], [0.512, 7.299, 9.096], [3.953, 0.058, 14.779], [0.296, 9.447, 7.858], [5.799, 5.492, 6.635], [6.145, 4.624, 11.02], [1.23, 9.445, 10.373], [1.443, 10.336, 22.201], [5.278, 8.59, 21.722], [8.74, 5.367, 16.463], [0.075, 10.34, 23.674], [8.21, 0.845, 16.176], [9.28, 1.586, 23.302], [1.442, 6.836, 22.2], [9.28, 8.584, 23.304], [7.546, 7.606, 17.577], [1.419, 7.004, 20.133], [9.15, 8.383, 15.433], [5.413, 8.643, 18.545], [5.323, 6.839, 23.68], [4.879, 4.8, 19.438], [8.135, 10.336, 23.73], [4.107, 2.892, 16.848], [2.555, 1.586, 21.918], [8.083, 5.642, 18.438], [6.343, 3.288, 20.051], [3.905, 2.863, 19.131], [0.076, 6.839, 23.675], [8.135, 3.337, 23.729], [4.027, 8.585, 23.305], [6.692, 6.836, 22.206], [1.308, 3.004, 19.938], [0.028, 5.092, 21.717], [3.895, 8.521, 19.817], [7.803, 1.586, 21.918], [3.78, 4.785, 17.636], [1.122, 10.342, 20.112], [10.132, 6.806, 16.337], [1.442, 3.336, 22.201], [5.693, 7.341, 16.696], [8.134, 6.835, 23.731], [5.323, 10.338, 23.679], [7.804, 5.087, 21.917], [3.772, 0.232, 19.841], [5.367, 1.457, 19.598], [7.806, 8.586, 21.918], [5.324, 3.338, 23.68], [4.027, 5.086, 23.306], [6.134, 5.387, 17.991], [0.041, 3.145, 13.617], [4.028, 1.585, 23.307], [7.356, 8.629, 19.274], [2.519, 8.879, 18.467], [0.028, 8.591, 21.718], [5.277, 5.091, 21.723], [9.137, 9.537, 18.754], [0.075, 3.338, 23.673], [2.882, 3.337, 23.729], [6.156, 8.964, 15.677], [5.616, 2.845, 15.554], [2.575, 5.593, 16.186], [2.724, 1.386, 17.119], [6.692, 10.335, 22.207], [6.796, 10.488, 20.083], [1.031, 5.342, 17.324], [2.402, 4.206, 12.538], [2.883, 10.336, 23.729], [9.602, 10.105, 16.706], [0.028, 1.591, 21.716], [2.556, 8.587, 21.914], [9.8, 6.833, 18.594], [9.279, 5.086, 23.303], [6.691, 3.337, 22.206], [5.276, 1.592, 21.722], [2.098, 1.336, 19.082], [7.22, 6.82, 20.099], [2.882, 6.836, 23.728], [0.558, 8.553, 19.193], [2.555, 5.087, 21.916], [5.462, 1.282, 17.638], [0.258, 0.995, 17.821], [9.122, 4.118, 19.111], [4.1, 6.569, 19.832], [7.419, 7.926, 14.077], [3.96, 10.163, 12.042], [0.575, 5.046, 19.435], [6.29, 6.368, 15.083], [1.861, 0.718, 13.121], [2.812, 3.75, 15.498], [1.048, 6.296, 14.969], [0.662, 2.589, 15.84], [6.119, 0.659, 15.74], [2.592, 9.377, 16.235], [3.64, 7.371, 16.247], [9.192, 1.699, 19.639], [1.649, 6.886, 12.704], [7.314, 4.325, 14.701]]}, "structure_after_r2SCAN": {"cell_angstrom": [10.5, 10.5, 29.0], "elements": "O O Si Si O O O O O Si O O O Si Si Si O O Si O Si O O Si O Si O Si O O O O O O O Si Si O Si O Si Si Si O O O Si Si O Si O O O O Si O O Si O O O O O O Si O O O O O Si O Hf O O O O Hf Hf Hf O O O O O Hf O Hf O Hf O O O O Hf Hf O O Hf O O O Hf Hf Hf O O O O Hf O O Hf O O Hf Hf O O O O O O O O Hf O Hf O O O O Hf O O O Hf Hf O Hf O O Hf O O O O O Dy O Dy O O O O Sr Dy Dy O Sr Sr Sr", "tags": "010111000101001111101011001110110110000000100001010000011011101101010011221212221111212121112222121211121222112221121122122111121112122122211212111111111111111111", "positions_angstrom": [[4.548, 9.423, 6.31], [9.817, 3.398, 9.4], [1.286, 8.733, 8.92], [0.187, 2.071, 9.853], [4.079, 1.969, 13.153], [5.133, 4.182, 12.198], [8.358, 1.677, 8.481], [8.595, 7.397, 7.774], [8.01, 4.345, 7.586], [4.967, 7.072, 10.029], [7.079, 8.586, 5.821], [9.842, 0.813, 10.454], [4.397, 6.359, 8.697], [4.321, 5.8, 7.201], [5.008, 8.886, 11.56], [3.526, 0.441, 13.183], [9.164, 8.771, 10.143], [8.558, 6.177, 12.834], [8.927, 5.363, 11.534], [0.946, 1.65, 8.463], [9.36, 7.408, 9.237], [2.76, 8.645, 8.232], [5.891, 1.271, 9.702], [3.784, 3.228, 12.23], [8.089, 6.135, 5.595], [7.242, 4.876, 6.241], [6.196, 8.786, 12.586], [4.721, 2.409, 9.583], [3.669, 2.563, 10.761], [6.336, 0.711, 5.339], [6.114, 6.104, 10.626], [10.231, 9.587, 12.494], [6.229, 2.314, 7.378], [5.514, 8.609, 9.976], [10.504, 4.873, 11.704], [0.662, 1.818, 6.852], [0.393, 9.435, 6.245], [3.767, 2.085, 8.312], [6.037, 2.273, 5.78], [2.039, 2.406, 6.276], [8.977, 3.139, 8.05], [6.831, 1.205, 8.379], [10.184, 9.809, 10.893], [0.237, 0.528, 5.946], [6.647, 10.227, 7.758], [4.456, 2.57, 5.64], [3.451, 2.866, 6.895], [0.93, 9.898, 13.604], [1.895, 8.942, 5.803], [0.8, 3.549, 12.342], [9.952, 2.892, 6.767], [6.951, 3.549, 5.269], [3.434, 4.455, 7.177], [9.718, 8.455, 5.652], [8.378, 7.651, 6.187], [3.988, 7.45, 11.339], [1.074, 2.573, 11.066], [3.227, 8.516, 6.658], [0.437, -0.06, 15.026], [0.675, 8.169, 16.819], [1.831, 8.606, 13.899], [3.613, 6.975, 6.33], [7.712, 4.2, 11.396], [5.62, 3.783, 9.635], [6.135, 9.835, 6.26], [8.886, 6.153, 10.106], [0.512, 7.299, 9.096], [4.017, -0.18, 14.573], [0.296, 9.447, 7.858], [5.799, 5.492, 6.635], [6.171, 4.537, 10.966], [1.217, 9.459, 10.35], [1.503, 9.829, 21.932], [5.338, 8.084, 21.453], [8.838, 4.965, 16.175], [0.134, 9.833, 23.405], [8.283, 0.453, 15.972], [9.34, 1.079, 23.032], [1.502, 6.33, 21.931], [9.34, 8.078, 23.035], [7.594, 7.142, 17.317], [1.504, 6.526, 19.862], [9.188, 8.035, 15.242], [5.463, 8.125, 18.364], [5.383, 6.332, 23.411], [4.975, 4.292, 19.173], [8.194, 9.829, 23.46], [4.13, 2.4, 16.598], [2.615, 1.079, 21.648], [8.176, 5.187, 18.149], [6.427, 2.774, 19.772], [3.971, 2.388, 18.856], [0.135, 6.332, 23.405], [8.194, 2.83, 23.459], [4.087, 8.078, 23.036], [6.751, 6.33, 21.937], [1.394, 2.556, 19.696], [0.087, 4.585, 21.448], [3.919, 7.999, 19.608], [7.863, 1.08, 21.648], [3.876, 4.328, 17.344], [1.197, 9.831, 19.856], [10.207, 6.44, 16.078], [1.502, 2.83, 21.931], [5.674, 6.863, 16.546], [8.194, 6.329, 23.462], [5.383, 9.831, 23.409], [7.863, 4.58, 21.648], [3.832, -0.268, 19.592], [5.415, 0.943, 19.329], [7.865, 8.079, 21.649], [5.383, 2.831, 23.411], [4.087, 4.579, 23.037], [6.224, 4.911, 17.729], [0.003, 3.002, 13.568], [4.088, 1.078, 23.038], [7.418, 8.14, 19.023], [2.594, 8.38, 18.218], [0.088, 8.084, 21.448], [5.337, 4.584, 21.454], [9.202, 9.061, 18.509], [0.134, 2.831, 23.403], [2.942, 2.83, 23.459], [6.07, 8.562, 15.592], [5.683, 2.439, 15.357], [2.63, 5.132, 15.933], [2.757, 0.877, 16.924], [6.752, 9.828, 21.937], [6.865, 10.013, 19.804], [1.076, 4.856, 17.037], [2.415, 4.099, 12.531], [2.942, 9.829, 23.46], [9.678, 9.725, 16.526], [0.087, 1.084, 21.446], [2.616, 8.08, 21.645], [9.89, 6.383, 18.307], [9.339, 4.579, 23.033], [6.751, 2.83, 21.937], [5.336, 1.085, 21.453], [2.144, 0.86, 18.871], [7.316, 6.318, 19.824], [2.942, 6.329, 23.458], [0.63, 8.075, 18.937], [2.615, 4.58, 21.646], [5.476, 0.774, 17.358], [0.284, 0.61, 17.674], [9.233, 3.647, 18.761], [4.172, 6.047, 19.563], [7.391, 7.637, 14.011], [4.065, 10.152, 11.841], [0.664, 4.573, 19.177], [6.296, 5.995, 14.872], [1.912, 0.544, 12.981], [2.794, 3.262, 15.288], [1.139, 5.97, 14.725], [0.555, 2.331, 15.816], [6.211, 0.255, 15.472], [2.715, 8.999, 16.042], [3.659, 6.935, 16.001], [9.174, 1.265, 19.411], [1.756, 6.709, 12.549], [7.362, 3.958, 14.535]]}, "notes_on_the_results": {"known_limit": "Where our DFT code holds a lanthanide's 4f shell in the core, it uses pslibrary's PAW files with an added f projector. That projector was set by agreement with VASP, so a repeat in VASP isn't wholly independent. "}, "run_times": ["melt and quench of 2 cells with the learned potential PET-MAD, 64 runs (162 atoms): 2,756 to 5,917 s each on 4 vCPUs (AMD EPYC, Intel Xeon).", "r²SCAN relaxation in our DFT code, 128 runs (162 atoms): 117 to 657 s each on 16 vCPUs (AMD EPYC, Intel Xeon).", "HSE06 single point in our DFT code, 3 runs (162 atoms): 577 to 1,061 s each on 16 vCPUs (AMD EPYC, Intel Xeon)."]}